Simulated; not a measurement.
{"material": "amorphous La₅₃Si₄₇ oxynitride with 18% N", "family": "amorphous high-κ oxides", "design": {"base": "La", "second": "Si", "second_percent": 47, "third": null, "third_percent": 0, "fourth": null, "fourth_percent": 0, "nitrogen": 18}, "nominal_atomic_percent": {"La": 20.45, "N": 11.05, "O": 50.36, "Si": 18.13}, "method": "One cell of this glass, which learned potentials quenched from the melt and DFT then relaxed. One cell's values scatter about the glass's. Springs kept the hot anions from pairing. So fast a quench leaves more disorder than a real glass has, and the composition may really crystallise or unmix. VASP then calculated the cells in r²SCAN+rVV10 at one k-point, without spin. A cell counts as relaxed if no force is over 0.15 eV/Å. A learned potential proposes how the ions follow a strain or a field, and directions in which it slides are pinned. That can leave one cell's modulus a fifth too high. The moduli are Voigt's averages, an upper bound. Neighbours are counted within 1.32 times the cation's usual distance to its three nearest anions, and their means are over the cations. The mean bond length averages each kind of bond's median. The formation energy is from the elements' crystals and molecules, whose runs had their own cutoff and k-meshes, with no correction. The electrons' responses are plain r²SCAN's. The spectrum is of independent electrons on a finer mesh, with the empty bands raised by HSE06's shift. Tauc's line is fitted where α is 30,000 to 200,000 per cm, and no gap is given where it ends well below the cells' lowest transitions. The index is at 633 nm, from ε∞ in a finite field, with that spectrum's dispersion.", "check_against_measurements": {"summary": "Against measurements on dense films and bulk glasses of oxides and oxynitrides, this method's mean error, and its root-mean-square error in a change, were: density 1% low and 5% (45 cases); Young's modulus 18% low and 21% (29 cases); index 1% high and 3% (34 cases); dielectric constant κ 3% low and 37% (76 cases); Tauc gap 13% low and 23% (31 cases, and 1 with no value). Over amorphous materials of all sorts, they were 1% high and 2% for 50 bond lengths, and 1% high and 13% for 53 coordination numbers. No formation energy or thermal conductivity was compared.", "properties": {"density": {"bar": "met", "least_change_taken_as_resolved": "12%"}, "Young's modulus": {"bar": "missed, with an error in a change of 21% (23% among films), against a bar of 11% and 64% for predicting no change", "least_change_taken_as_resolved": "26%"}, "refractive index": {"bar": "missed, with an error in a change of 4.1% among films, against a bar of 3.5% and 19% for predicting no change", "least_change_taken_as_resolved": "7%"}, "dielectric constant κ": {"bar": "missed, with an error in a change of 37% (45% among films), against a bar of 15% and 90% for predicting no change", "least_change_taken_as_resolved": "57%"}, "Tauc gap": {"bar": "missed, with an error in a change of 23%, against a bar of 9% and 39% for predicting no change", "least_change_taken_as_resolved": "26%"}, "mean bond length": {"bar": "missed, with an error in a change of 2.7% among films, against a bar of 2% and 22% for predicting no change", "least_change_taken_as_resolved": "4%"}, "mean coordination number": {"bar": "missed, with an error in a change of 13% (15% among films), against a bar of 10% and 69% for predicting no change", "least_change_taken_as_resolved": "17%"}}}, "atoms_in_the_cell": {"La": 21, "N": 11, "O": 51, "Si": 18}, "density_g_per_cm3": 5.039, "youngs_modulus_gpa": 91.491, "mean_coordination": 5.718, "mean_bond_length_angstrom": 2.255, "formation_energy_ev_per_atom": -3.089, "static_dielectric_constant": 17.031, "refractive_index": 1.959, "tauc_gap_ev": 4.218, "bulk_modulus_gpa": 98.211, "shear_modulus_gpa": 34.018, "electronic_dielectric_constant": 3.727, "hse06_gap_between_levels_at_gamma_ev": 3.896, "failures": [], "structure_from_the_learned_potential": {"cubic_cell_side_angstrom": 11.337, "positions_angstrom": {"La": [[10.444, 1.013, 7.784], [7.92, 8.722, 1.43], [0.834, 7.921, 4.411], [4.266, 6.261, 11.122], [9.774, 7.019, 7.647], [4.288, 2.665, 10.516], [0.727, 3.935, 9.73], [7.702, 4.195, 9.367], [1.074, 3.699, 2.743], [4.484, 10.174, 0.558], [2.471, 1.599, 5.698], [8.836, 9.597, 4.89], [9.476, 5.827, 3.776], [9.196, 2.065, 4.363], [0.258, 0.522, 0.54], [4.276, 9.988, 4.485], [5.87, 1.504, 7.053], [5.445, 7.617, 7.072], [4.002, 5.068, 4.863], [7.927, 0.608, 10.118], [6.605, 4.128, 1.931]], "N": [[0.106, 10.659, 2.738], [4.895, 6.036, 2.541], [3.14, 7.456, 4.135], [9.028, 1.395, 0.938], [1.335, 8.225, 6.864], [6.198, 9.592, 8.702], [0.8, 8.136, 1.918], [8.751, 4.277, 0.411], [10.415, 0.0, 5.418], [10.171, 9.753, 0.574], [11.011, 8.296, 9.529]], "O": [[7.876, 2.627, 6.335], [1.818, 10.818, 4.847], [1.82, 7.175, 11.009], [5.932, 6.745, 4.984], [9.753, 8.472, 2.972], [2.357, 1.882, 1.333], [7.244, 1.99, 2.812], [6.503, 9.859, 6.021], [11.191, 2.88, 0.43], [10.128, 10.9, 9.604], [3.444, 1.691, 8.149], [11.298, 5.625, 0.621], [3.814, 9.307, 6.843], [10.432, 3.952, 5.285], [1.145, 1.427, 9.528], [8.505, 8.927, 7.292], [0.373, 5.773, 3.515], [2.885, 4.431, 10.383], [2.515, 8.716, 9.16], [7.616, 4.326, 4.399], [6.791, 6.965, 9.065], [2.412, 5.956, 1.736], [1.381, 6.336, 8.758], [8.362, 9.042, 10.154], [3.348, 6.188, 6.938], [4.037, 0.159, 2.507], [5.668, 3.952, 6.262], [7.899, 0.151, 7.636], [6.316, 2.206, 9.323], [5.999, 8.368, 11.147], [9.957, 5.396, 9.686], [4.905, 2.448, 1.403], [7.451, 6.595, 2.708], [5.967, 8.681, 3.115], [9.96, 3.446, 2.604], [3.716, 8.187, 1.394], [0.549, 3.158, 7.352], [1.908, 10.898, 7.864], [7.948, 5.214, 7.023], [9.003, 6.975, 0.411], [8.212, 10.947, 3.016], [6.751, 11.25, 0.858], [3.325, 0.123, 10.258], [9.239, 2.357, 9.2], [0.614, 5.741, 6.496], [0.588, 1.67, 4.0], [9.882, 7.437, 5.428], [3.45, 2.713, 3.585], [5.771, 4.558, 11.022], [4.485, 0.71, 5.474], [1.85, 3.935, 5.218]], "Si": [[6.046, 7.065, 3.376], [0.471, 4.155, 6.062], [3.472, 7.06, 2.562], [9.715, 5.649, 11.31], [1.225, 7.763, 9.621], [7.293, 4.138, 5.984], [2.482, 0.662, 8.979], [10.023, 9.392, 10.289], [1.815, 6.647, 7.197], [2.387, 9.322, 7.591], [0.352, 0.03, 4.236], [6.856, 8.442, 9.75], [7.283, 9.992, 7.468], [7.754, 0.72, 1.927], [10.895, 9.242, 2.005], [9.652, 2.981, 1.038], [1.082, 6.775, 1.09], [3.698, 1.759, 2.274]]}}, "structure_relaxed_by_dft": {"cubic_cell_side_angstrom": 11.312, "positions_angstrom": {"La": [[10.405, 1.014, 7.744], [7.886, 8.711, 1.428], [0.862, 7.957, 4.392], [4.256, 6.269, 11.018], [9.789, 7.0, 7.623], [4.269, 2.657, 10.494], [0.718, 3.925, 9.697], [7.693, 4.167, 9.319], [1.087, 3.691, 2.719], [4.475, 10.161, 0.568], [2.46, 1.593, 5.7], [8.829, 9.58, 4.881], [9.469, 5.817, 3.756], [9.174, 2.058, 4.343], [0.242, 0.536, 0.525], [4.327, 9.963, 4.491], [5.872, 1.483, 7.051], [5.431, 7.566, 7.076], [4.012, 5.021, 4.86], [7.917, 0.581, 10.099], [6.597, 4.13, 1.908]], "N": [[0.07, 10.644, 2.737], [4.899, 6.007, 2.568], [3.152, 7.466, 4.13], [9.009, 1.394, 0.942], [1.322, 8.198, 6.853], [6.176, 9.603, 8.695], [0.791, 8.137, 1.898], [8.72, 4.275, 0.401], [10.386, 0.023, 5.407], [10.123, 9.757, 0.575], [10.979, 8.272, 9.512]], "O": [[7.887, 2.624, 6.335], [1.81, 10.79, 4.841], [1.813, 7.144, 10.997], [5.957, 6.734, 4.997], [9.717, 8.445, 2.957], [2.355, 1.886, 1.329], [7.227, 1.993, 2.809], [6.477, 9.873, 5.986], [11.167, 2.879, 0.425], [10.112, 10.88, 9.576], [3.446, 1.669, 8.132], [11.265, 5.603, 0.615], [3.812, 9.28, 6.832], [10.395, 3.948, 5.261], [1.14, 1.444, 9.516], [8.429, 8.845, 7.267], [0.393, 5.781, 3.468], [2.877, 4.422, 10.334], [2.521, 8.674, 9.143], [7.581, 4.322, 4.388], [6.659, 6.942, 9.076], [2.418, 5.933, 1.739], [1.354, 6.31, 8.744], [8.332, 9.013, 10.127], [3.338, 6.152, 6.944], [4.026, 0.161, 2.521], [5.669, 3.956, 6.296], [7.913, 0.133, 7.605], [6.301, 2.168, 9.325], [5.974, 8.369, 11.142], [9.922, 5.385, 9.645], [4.913, 2.433, 1.391], [7.454, 6.579, 2.692], [5.986, 8.662, 3.128], [9.934, 3.462, 2.595], [3.731, 8.157, 1.382], [0.552, 3.118, 7.314], [1.878, 10.867, 7.851], [7.959, 5.222, 7.015], [8.982, 6.978, 0.391], [8.195, 10.928, 3.03], [6.747, 11.203, 0.865], [3.276, 0.097, 10.258], [9.225, 2.351, 9.196], [0.604, 5.715, 6.481], [0.582, 1.681, 3.978], [9.891, 7.429, 5.403], [3.457, 2.732, 3.581], [5.744, 4.556, 10.965], [4.48, 0.733, 5.474], [1.848, 3.921, 5.19]], "Si": [[6.052, 7.038, 3.383], [0.467, 4.136, 6.034], [3.485, 7.035, 2.557], [9.685, 5.64, 11.275], [1.218, 7.738, 9.616], [7.295, 4.137, 5.98], [2.463, 0.653, 8.964], [9.993, 9.372, 10.267], [1.802, 6.621, 7.182], [2.379, 9.294, 7.572], [0.35, 0.042, 4.223], [6.81, 8.44, 9.732], [7.248, 9.96, 7.447], [7.741, 0.72, 1.926], [10.855, 9.227, 1.993], [9.622, 2.984, 1.033], [1.074, 6.746, 1.114], [3.701, 1.763, 2.275]]}}, "run_times": ["melt and quench on the learned potential PET-MAD-S 1.6 (with VASP's single points, to correct its pressure), 6 runs (96 to 101 atoms): 4,103 to 12,357 s each on 4 vCPUs (AMD EPYC, Intel Xeon).", "r²SCAN+rVV10 relaxation in VASP, 6 runs (96 to 101 atoms): 315 to 2,184 s each on 16 vCPUs (AMD EPYC, Intel Xeon).", "r²SCAN response to a field in VASP, 4 runs (96 to 101 atoms): 2,223 to 3,760 s each on 16 vCPUs (AMD EPYC).", "r²SCAN+rVV10 force constants in VASP, 4 runs (96 to 101 atoms): 506 to 1,362 s each on 16 vCPUs (AMD EPYC, Intel Xeon).", "r²SCAN+rVV10 elastic constants in VASP, 6 runs (96 to 101 atoms): 911 to 1,665 s each on 16 vCPUs (AMD EPYC, Intel Xeon).", "HSE06 levels in VASP, 4 runs (96 to 101 atoms): 302 to 423 s each on 16 vCPUs (AMD EPYC, Intel Xeon).", "r²SCAN optical spectrum in VASP, 4 runs (96 to 101 atoms): 586 to 985 s each on 16 vCPUs (AMD EPYC, Intel Xeon)."]}